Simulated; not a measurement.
{"formula": "Nb3SBr7", "space_group": "P3m1", "property": "Bader charges", "method": {"name": "r²SCAN+rVV10, with Bader's analysis of the density", "program": "our DFT code", "known_error": "In our tests on over 100 crystals, our DFT code's and VASP's mean charges of an element differed by 0.01 e in the median, and by about 0.3 e at most, in perchlorates, where our DFT code's match a calculation with all the electrons."}, "notes": ["Sites are numbered by element in the order of the structure's list, and are given only where an element's atoms differ by 0.05 e or more.", "A Bader charge is not an oxidation state: in a salt it's usually smaller, and in an alloy it also counts how the atoms share the space.", "Our own script averages the atoms' charges, and gives any maximum of the density on a bond between two like atoms of a non-metal or metalloid to those atoms."], "caution": "The crystal's structure or ground state is in some doubt; see the notes after the results.", "values": {"mean_charges_e": {"Nb": 1.54, "S": -0.87, "Br": -0.54}, "charges_of_unlike_sites_e": {"Br1": -0.6, "Br2": -0.57, "Br3": -0.48}, "mean_basin_volumes_Å3": {"Nb": 13.8, "S": 24.8, "Br": 30.1}}, "structure": {"cell": {"a": 7.114, "c": 6.32}, "sites": [["Nb", "3d", 0.1347, 0.8653, 0], ["S", "1a", 0, 0, 0.2729], ["Br", "1b", "1/3", "2/3", 0.7775], ["Br", "3d", 0.5017, 0.4983, 0.2283], ["Br", "3d", 0.8308, 0.1692, 0.7324]], "relaxed_in": "r²SCAN+rVV10", "starting_structure": "a calculated one from the Materials Project"}, "ground_state": {"method": "r²SCAN+rVV10", "program": "our DFT code", "energy_above_hull_meV_per_atom": 0, "magnetic_order": "none"}, "notes_on_the_results": {"notes": ["The remaining notes are on the crystal's structure and ground state.", "At its size, the gap in r²SCAN+rVV10 is typically 20 to 40% too narrow, by our tests, and can be under half the real one."]}, "run_times": {"this_property": ["Our DFT code, r²SCAN+rVV10 single point with Bader charges (11 atoms, 162 k-points): 30 s on 4 vCPUs (AMD EPYC)."]}}